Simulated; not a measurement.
{"formula": "AgGaO2", "space_group": "R-3m", "property": "the elastic constants, and the bulk, shear and Young's moduli, in a hybrid", "method": {"name": "small strains in a hybrid, starting from the crystal as relaxed in B3LYP", "program": "dft", "run_in": "B3LYP", "as_run": ["The DFT code strained the relaxed crystal in B3LYP. Its stresses are corrected for a coarse k-mesh by runs of r²SCAN."], "in_general": "The crystal is strained slightly along each independent direction, in the hybrid that relaxed it and its own magnetic order. Each cell's atoms are relaxed on a coarse k-mesh, and r²SCAN's change of stress on a fine one corrects for that, except in a magnetic or correlated insulator, or where a strain nearly closes r²SCAN's gap. The moduli are Hill's means at 0 K. The DFT code relaxes the crystal and each strained cell's atoms, and gives the stresses. Our own scripts combine them and fit the constants."}, "notes": ["The DFT code strained the relaxed crystal in B3LYP. Its stresses are corrected for a coarse k-mesh by runs of r²SCAN."], "caution": "Some of these results are doubtful; see the notes after them.", "values": {"bulk_modulus_in_GPa": 143, "shear_modulus_in_GPa": 50, "Young's_modulus_in_GPa": 135}, "structure": {"cell": {"a": 3.035, "c": 18.734}, "sites": [["Ag", "3a", 0, 0, 0], ["Ga", "3b", 0, 0, 0.5], ["O", "6c", 0, 0, 0.1133]], "relaxed_in": "B3LYP", "starting_structure": "a calculated one from the Open Quantum Materials Database"}, "notes_on_the_results": {"notes": ["Elastic constants in GPa (atoms relaxed under strains of about 1%, x along a and y in the plane of a and b): C₁₁ = 233, C₁₂ = 88.9, C₁₃ = 66.6, C₃₃ = 409, C₄₄ = 18.9, C₁₄ = 3.5.", "A polycrystal, by Hill's mean: bulk modulus 143 GPa, shear modulus 50.3 GPa, Young's modulus 135 GPa, Poisson's ratio 0.34. The crystal is so anisotropic that the mean is only a rough guide, since Reuss's and Voigt's bounds put the shear modulus between 35.2 and 65.4 GPa.", "Held at B3LYP's lattice and not its own, and with its atoms relaxed, r²SCAN gives a bulk modulus of 134 GPa and a shear modulus of 48.4 GPa."]}, "run_times": {"this_calculation": ["r²SCAN relaxation in a fixed cell for the elastic constants (4 atoms, 1,323 k-points, 3 steps): 8 s on 4 vCPUs (AMD EPYC).", "r²SCAN relaxation in a fixed cell for the elastic constants, 4 runs (4 atoms, 1,323 k-points): from 8 s (3 steps) to 15 s (4 steps) on 16 vCPUs, summing to 43 s.", "B3LYP relaxation in a fixed cell for the elastic constants, 4 runs (4 atoms, 196 k-points, 2 steps): 7 to 11 s each on 16 vCPUs, summing to 32 s.", "r²SCAN single point for the elastic constants, 8 runs (4 atoms): from 6 s (196 k-points) to 14 s (1,323 k-points) on 4 vCPUs (Intel Xeon), summing to 77 s.", "Together these used 26 vCPU-minutes."]}}